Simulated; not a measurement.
{"formula": "Sc5Rh4Ag", "space_group": "P4/mmm", "property": "relaxed structure and formation energy", "method": {"name": "r²SCAN", "program": "dft", "known_error": "On alloys and other crystals with few anions or none in our tests, it missed measured formation enthalpies by 0.05 eV per atom and volumes by 1.5% on average. Its competing phases and elements may have used any of our builds. Put on one zero, their energies agreed within 0.13 meV per atom in nine of ten, but about one magnetic run in fifty ended in another state."}, "notes": ["A learned potential took the relaxation's first steps, and DFT finished it. No distortion of lower symmetry was looked for, except any that an order of spins or orbitals brings, so the crystal may be unstable against one.", "The hull is built from a list of measured and predicted phases of these elements, in the same method. Most of those were relaxed by a learned potential and then loosely by DFT, which in a few left the potential's cell as it was.", "In our tests the cohesive energies of 22 transition metals missed by 0.4 eV per atom on average, and a compound carries its elements' errors in proportion.", "The states at the Fermi level are averaged over about 0.1 eV.", "A label such as Sc1 counts that element's sites, in the structure's order.", "The formation energy is relative to hcp Sc (ferromagnetic in r²SCAN, unlike the real metal; the moments lower that metal by about 40 meV per Sc atom), fcc Rh and fcc Ag.", "Our list of phases has no other structure of this formula, so none was compared."], "structure": {"cell": {"a": 3.198, "c": 16.856}, "sites": [["Sc", "1a", 0, 0, 0], ["Sc", "2g", 0, 0, 0.1922], ["Sc", "2g", 0, 0, 0.385], ["Rh", "2h", 0.5, 0.5, 0.0963], ["Rh", "2h", 0.5, 0.5, 0.2904], ["Ag", "1d", 0.5, 0.5, 0.5]], "relaxed_in": "r²SCAN", "before_relaxation": {"source": "a calculated one from the Open Quantum Materials Database", "space_group": "P4/mmm", "cell": {"a": 3.219, "c": 16.952}, "sites": [["Sc", "1a", 0, 0, 0], ["Sc", "2g", 0, 0, 0.1919], ["Sc", "2g", 0, 0, 0.3844], ["Rh", "2h", 0.5, 0.5, 0.096], ["Rh", "2h", 0.5, 0.5, 0.2899], ["Ag", "1d", 0.5, 0.5, 0.5]]}}, "values": {"formation_energy_eV_per_atom": -0.912, "energy_above_hull_meV_per_atom": 0, "cohesive_energy_eV_per_atom": 5.39, "band_gap_eV": 0.0, "states_at_fermi_level_per_eV_per_atom": 0.38, "unenhanced_sommerfeld_coefficient_mJ_per_K2_per_mol_of_atoms": 0.91, "density_g_per_cm3": 7.17, "volume_Å3_per_atom": 17.23, "magnetic_order": "none", "dimensions_of_bonding": 3, "is_polar": false, "nearest_neighbours_Å": {"Sc–Rh": 2.77, "Sc–Ag": 2.98}, "neighbours": {"Sc1": "8 Rh at 2.78 Å and 6 Sc (4 at 3.20 and 2 at 3.24 Å)", "Sc2": "8 Rh (4 at 2.78 and 4 at 2.80 Å) and 6 Sc (4 at 3.20, 1 at 3.24 and 1 at 3.25 Å)", "Sc3": "4 Rh at 2.77 Å, 4 Ag at 2.98 Å and 5 Sc (4 at 3.20 and 1 at 3.25 Å)", "Rh1": "8 Sc at 2.78 Å and 6 Rh (4 at 3.20, 1 at 3.25 and 1 at 3.27 Å)", "Rh2": "8 Sc (4 at 2.77 and 4 at 2.80 Å) and 5 Rh (4 at 3.20 and 1 at 3.27 Å)", "Ag": "8 Sc at 2.98 Å and 4 Ag at 3.20 Å"}, "shortest_distances_of_other_pairs_Å": {"Rh–Ag": 3.53}, "lowest_mixture_of_other_formulas": [{"formula": "ScRh", "space_group": "Pm-3m", "share_of_atoms": 0.8, "formation_energy_eV_per_atom": -1.075, "structure_is_from": "the Materials Project"}, {"formula": "ScAg", "space_group": "Pm-3m", "share_of_atoms": 0.2, "formation_energy_eV_per_atom": -0.266, "structure_is_from": "the Materials Project"}], "energy_above_that_mixture_meV_per_atom": 0}, "notes_on_the_results": {"notes": ["The relaxed crystal is itself among the listed phases, one from OQMD.", "No lower state came from starting with parallel or opposed spins."]}, "run_times": {"relaxation_and_ground_state": ["The learned potential PET-MAD, first guess at the structure, which DFT may not use (10 atoms): 11 s on 4 vCPUs (AMD EPYC).", "r²SCAN single point, 7 runs (10 atoms): from 5 s (256 k-points, light settings) to 26 s (256 k-points, spin-polarised, light settings) on 4 vCPUs (AMD EPYC), summing to 1.7 min.", "r²SCAN single point, 4 runs (20 atoms, 128 k-points, spin-polarised, light settings): 11 to 22 s each on 16 vCPUs (AMD EPYC), summing to 70 s.", "r²SCAN relaxation, 2 runs (10 atoms, 5 steps): 11 s (256 k-points) and 13 s (484 k-points) on 16 vCPUs (AMD EPYC).", "r²SCAN single point with band energies (10 atoms, 288 k-points, bands at 162 k-points): 11 s on 16 vCPUs (AMD EPYC).", "Together these used 35 vCPU-minutes."]}}